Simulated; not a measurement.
{"formula": "Tm5Os4Ge10", "space_group": "P4/mbm", "property": "Mössbauer parameters", "of": {"nucleus": "189Os"}, "method": {"name": "r²SCAN", "program": "our DFT code", "known_error": "These runs use's own PAW data, which differ from the ground state's."}, "notes": ["The parameters are for atoms at rest. Velocities are for the γ ray of 36.2 keV. The coupling is eQVzz, for the ground level's tabulated quadrupole moment Q of +860 mb (Stone, IAEA, INDC(NDS)-0833, 2021).", "The isomer shift is against a source of ¹⁸⁹Ir, from the density at the nucleus by a straight line that is fitted to the measured shifts of 5 sites. So few sites, none of them in an alloy, make the known error itself unsure, and three of them are complex ions, which we calculated in salts of our own choice. We haven't compared this nucleus's calculated couplings with measured ones. Any hyperfine field from the 4f moments of Tm is left out.", "Spin–orbit coupling is left out, which can move the gradients at and beside Os. In our tests it moved some heavy elements' by next to nothing, and Bi's in Bi₂Se₃ by over half.", "The remaining notes are on the crystal's structure and ground state.", "Tm is calculated as trivalent, with its 4f electrons held in the core, so their moment and levels are left out. Its PAW file is pslibrary's, regenerated with an added f projector that was set by agreement with VASP.", "The ground state's values with spin–orbit coupling are our DFT code's without it, plus the changes that VASP finds in r²SCAN, since our DFT code can't add it with our PAW files that hold 4f electrons in the core."], "values": {"sites": {"Os": {"isomer_shift_mm_per_s": 0.17, "quadrupole_coupling_mm_per_s": -7.16, "Vzz_1e21_V_per_m2": -10.1, "asymmetry": 0.52, "Vzz_axis": "at right angles to c"}}}, "structure": {"cell": {"a": 12.951, "c": 4.255}, "sites": [["Tm", "2a", 0, 0, 0], ["Tm", "4h", 0.1181, 0.6181, 0.5], ["Tm", "4h", 0.328, 0.828, 0.5], ["Os", "8i", 0.0183, 0.2473, 0], ["Ge", "4g", 0.4324, 0.9324, 0], ["Ge", "8i", 0.165, 0.8008, 0], ["Ge", "8j", 0.0084, 0.1569, 0.5]], "relaxed_in": "r²SCAN", "starting_structure": "a calculated one from the Materials Project"}, "ground_state": {"method": "r²SCAN", "program": "our DFT code", "energy_above_hull_meV_per_atom": 7, "magnetic_order_without_4f_moments": "none"}, "notes_on_the_results": {"notes": ["By Löwdin's projections in our DFT code, Os's d orbitals hold 7.22 electrons, and dxy + dx²−y² − (dxz + dyz)/2 − dz² is 0.00, with z along the axis of Vzz. These counts move charge from anions to cations, so they compare only between sites with like neighbours, and to about 0.03 electron. A positive imbalance makes Vzz more positive, but uneven p orbitals, which aren't counted, often outweigh it."]}, "run_times": {"this_property": ["Our DFT code, r²SCAN single point with electric field gradients (38 atoms, 144 k-points): 1.9 min on 4 vCPUs (Intel Xeon).", "Our DFT code, r²SCAN single point with electric field gradients on a coarser k-mesh as a check (38 atoms, 80 k-points): 2.8 min on 4 vCPUs (Intel Xeon).", "Our DFT code, r²SCAN single point (38 atoms, 126 k-points): 52 s on 16 vCPUs (AMD EPYC).", "Together these used 33 vCPU-minutes."]}}